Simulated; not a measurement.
{"formula": "BaSrTi2N4", "space_group": "P4mm", "property": "refractive index and optical absorption", "method": {"name": "r²SCAN by independent particles, moved to HSE06's gap, without excitons, local fields, phonons or spin–orbit coupling", "program": "dft", "known_error": "In our tests on 54 crystals with direct gaps over 1.2 eV, it missed the refractive index measured below the gap by 3% on average, while Abbe numbers were about a quarter too high, and absorption near the edge was often only half the measured."}, "notes": ["The onsets share the error of HSE06's gap. In our tests on 150 semiconductors to which it gave 1 to 4 eV, HSE06 missed the measured gap by 0.3 eV on average, and was up to about 1 eV too narrow in ionic ones.", "The remaining notes are on the crystal's structure and ground state.", "The gap in r²SCAN is typically 20 to 30% too narrow, by our tests."], "structure": {"cell": {"a": 3.935, "c": 7.887}, "sites": [["Ba", "1a", 0, 0, 0], ["Sr", "1b", 0.5, 0.5, 0.3329], ["Ti", "1a", 0, 0, 0.5777], ["Ti", "1b", 0.5, 0.5, 0.743], ["N", "1a", 0, 0, 0.3464], ["N", "1b", 0.5, 0.5, 0.973], ["N", "2c", 0.5, 0, 0.6579]], "relaxed_in": "r²SCAN", "starting_structure": "a calculated one from the Open Quantum Materials Database"}, "values": {"refractive_index_at_long_wavelengths": 2.63, "electronic_permittivity": 6.9, "refractive_index_at_589_nm": 2.92, "refractive_index_at_589_nm_by_polarisation": {"across c": 2.96, "along c": 2.85}, "birefringence_at_long_wavelengths": 0.059, "birefringence_at_589_nm": 0.112, "abbe_number": null, "onset_of_direct_absorption_at_1_per_μm_eV": 1.98, "onset_above_band_gap_eV": 0.12, "onset_of_direct_absorption_at_10_per_μm_eV": 3.12, "direct_absorption_at_589_nm_per_μm": 7.9, "efficiency_of_an_ideal_solar_cell_0.5_μm_thick_by_direct_absorption_percent": 21.4}, "ground_state": {"method": "r²SCAN", "program": "dft", "energy_above_hull_meV_per_atom": 14, "magnetic_order": "none"}, "notes_on_the_results": {"notes": ["Every transition is moved up by 0.78 eV, which makes the least direct gap 1.98 eV, as in HSE06. The band gap in HSE06 is 1.86 eV, and without phonons nothing is absorbed between the two.", "The transition across r²SCAN's least direct gap, at Z, is allowed: its Kane energy 2|p|²/m is 2.59 eV, as a mean over polarisations (3.9 across c and 0.00 along c). That is summed over the 2 transitions within about 0.03 eV of the lowest.", "Some polarisation reaches 1 per μm at 1.98 eV, and at 3.06 eV all of them do, a spread of 1.08 eV. By axis, it is first reached at 1.98 eV across c and 3.06 eV along c.", "Up to 9 eV, the mean ε₂, smoothed, has 5 peaks, of which the lowest in energy and the most prominent are 2.0 at 2.2 eV, 6.8 at 4.8 eV, 7.4 at 5.9 eV and 6.9 at 7.8 eV.", "Light of 589 nm lies above the direct gap, so the index there is the real part of a complex one, which we haven't tested and which can change fast with the wavelength. The mean index doesn't rise from 656 nm to 486, where it is 2.97 and 2.82, so it has no Abbe number.", "Sunlight (AM1.5G) offers 18.1 mA/cm² above the band gap of 1.86 eV, of which a film 500 nm thick on a mirror, with no reflection at its front, absorbs 15.0 by direct transitions. With only the radiative loss of a perfect absorber with that gap, a film's efficiency would be 21.4%."]}, "run_times": {"this_property": ["HSE06 single point with band energies (8 atoms, 128 k-points, bands at 1 k-point): 19 s on 16 vCPUs (AMD EPYC).", "r²SCAN single point with independent-particle optics, 2 runs (8 atoms, 128 k-points): 12 s (1 k-point for the optics, 32 empty bands) and 1.7 min (47 empty bands) on 4 vCPUs (AMD EPYC).", "Together these used 13 vCPU-minutes."]}}